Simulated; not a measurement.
{"formula": "Mg3Pt3Al", "space_group": "Cmmm", "property": "relaxed structure and formation energy", "method": {"name": "r²SCAN", "program": "our DFT code", "known_error": "On alloys and other crystals with few anions or none in our tests, it missed measured formation enthalpies by 0.05 eV per atom and volumes by 1.5% on average. Its competing phases and elements may have used any of our builds. Put on one zero, their energies agreed within 0.13 meV per atom in nine of ten, but about one magnetic run in fifty ended in another state."}, "notes": ["A learned potential took the relaxation's first steps, and DFT finished it. No distortion of lower symmetry was looked for, except any that an order of spins or orbitals brings, so the crystal may be unstable against one.", "The values with spin–orbit coupling rest on a further run, with no atom moved. All the others leave it out. In our tests on six compounds, our DFT code and VASP differed by 0.01 eV per atom on average in the coupling's effect on the formation energy.", "The hull is built from a list of measured and predicted phases of these elements, in the same method. Most of those were relaxed by a learned potential and then loosely by DFT, which in a few left the potential's cell as it was.", "In our tests the cohesive energies of 22 transition metals missed by 0.4 eV per atom on average, and a compound carries its elements' errors in proportion.", "The states at the Fermi level are averaged over about 0.1 eV.", "A label such as Mg1 counts that element's sites, in the structure's order.", "The formation energy is relative to hcp Mg, fcc Pt and fcc Al.", "Our list of phases has no other structure of this formula, so none was compared."], "structure": {"cell": {"a": 8.837, "b": 9.247, "c": 5.83}, "sites": [["Mg", "4g", 0.2519, 0, 0], ["Mg", "4h", 0.2732, 0, 0.5], ["Mg", "4i", 0, 0.253, 0], ["Pt", "4k", 0, 0, 0.2547], ["Pt", "8m", 0.25, 0.25, 0.257], ["Al", "4j", 0, 0.2286, 0.5]], "relaxed_in": "r²SCAN", "before_relaxation": {"source": "a calculated one from the Alexandria database", "space_group": "Cmmm", "cell": {"a": 8.891, "b": 9.311, "c": 5.86}, "sites": [["Mg", "4g", 0.255, 0, 0], ["Mg", "4h", 0.2766, 0, 0.5], ["Mg", "4i", 0, 0.2562, 0], ["Pt", "4k", 0, 0, 0.2541], ["Pt", "8m", 0.25, 0.25, 0.257], ["Al", "4j", 0, 0.2295, 0.5]]}}, "values": {"formation_energy_eV_per_atom": -0.844, "energy_above_hull_meV_per_atom": 81, "cohesive_energy_eV_per_atom": 4.53, "band_gap_eV": 0.0, "states_at_fermi_level_per_eV_per_atom": 0.32, "unenhanced_sommerfeld_coefficient_mJ_per_K2_per_mol_of_atoms": 0.75, "density_g_per_cm3": 9.55, "volume_Å3_per_atom": 17.01, "magnetic_order": "none", "formation_energy_with_spin_orbit_eV_per_atom": -0.815, "band_gap_with_spin_orbit_eV": 0.0, "states_at_fermi_level_with_spin_orbit_per_eV_per_atom": 0.32, "dimensions_of_bonding": 3, "is_polar": false, "nearest_neighbours_Å": {"Pt–Al": 2.55, "Mg–Pt": 2.67}, "neighbours": {"Mg1": "6 Pt (2 at 2.68 and 4 at 2.75 Å) and 6 Mg (2 at 2.92, 2 at 3.17 and 2 at 3.23 Å)", "Mg2": "6 Pt (4 at 2.72 and 2 at 2.81 Å), 2 Mg at 2.92 Å and 4 Al at 3.21 Å", "Mg3": "6 Pt (4 at 2.67 and 2 at 2.77 Å), 2 Al at 2.92 Å and 4 Mg (2 at 3.17 and 2 at 3.23 Å)", "Pt1": "2 Al at 2.55 Å, 6 Mg (2 at 2.68, 2 at 2.77 and 2 at 2.81 Å) and 2 Pt at 2.86 and 2.97 Å", "Pt2": "2 Al at 2.63 Å, 6 Mg (2 at 2.67, 2 at 2.72 and 2 at 2.75 Å) and 2 Pt at 2.83 and 3.00 Å", "Al": "6 Pt (2 at 2.55 and 4 at 2.63 Å) and 6 Mg (2 at 2.92 and 4 at 3.21 Å)"}, "lowest_mixture_of_other_formulas": [{"formula": "Mg5Pt6Al", "space_group": "Immm", "share_of_atoms": 0.49, "formation_energy_eV_per_atom": -0.958, "structure_is_from": "Alexandria"}, {"formula": "Mg3Pt2Al", "space_group": "Fd-3m", "share_of_atoms": 0.367, "formation_energy_eV_per_atom": -0.853}, {"formula": "Mg2Pt3Al2", "space_group": "R-3m", "share_of_atoms": 0.143, "formation_energy_eV_per_atom": -0.999, "structure_is_from": "Alexandria"}], "energy_above_that_mixture_meV_per_atom": 81}, "notes_on_the_results": {"notes": ["No lower state came from starting with parallel spins."]}, "run_times": {"relaxation_and_ground_state": ["The learned potential PET-MAD, first guess at the structure, which DFT may not use (14 atoms): 10 s on 4 vCPUs (AMD EPYC).", "Our DFT code, r²SCAN single point, 4 runs (14 atoms): from 16 s (128 k-points, spin-polarised, light settings) to 27 s (36 k-points, spin-polarised) on 4 vCPUs, summing to 81 s.", "Our DFT code, r²SCAN single point (14 atoms, 360 k-points): 9 s on 16 vCPUs (AMD EPYC).", "Our DFT code, r²SCAN relaxation, 2 runs (14 atoms): 12 s (180 k-points, 6 steps) and 14 s (360 k-points, 4 steps) on 16 vCPUs (AMD EPYC).", "Our DFT code, r²SCAN single point with band energies (14 atoms, 180 k-points, bands at 166 k-points): 16 s on 16 vCPUs (Intel Xeon).", "Our DFT code, r²SCAN single point with density of states (14 atoms, 108 k-points, 864-point k-mesh for the density of states): 8 s on 16 vCPUs (AMD EPYC).", "Our DFT code, r²SCAN+SOC single point with density of states (14 atoms, 108 k-points, 864-point k-mesh for the density of states): 31 s on 16 vCPUs (AMD EPYC).", "Together these used 30 vCPU-minutes."]}}